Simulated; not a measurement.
{"formula": "NdPO4", "space_group": "P2_1/c", "property": "dielectric response", "method": {"name": "r²SCAN perturbation theory, at 0 K", "program": "our DFT code", "known_error": "In our tests against measurements, in r²SCAN, electronic permittivities of main-group and closed-shell compounds were typically 4% too high (65 crystals), and static ones under 20 were 4% off (85, mostly measured at room temperature); in oxides with 4f in the core, three electronic ones were within 7% and four static ones under 30 were 1 to 22% off."}, "notes": ["The indices and the reflectance, at normal incidence, hold well below the gap and above the vibrations, and the polarisability is by Clausius and Mossotti's relation. A single permittivity is a mean over directions, and the single index and the reflectance follow from the mean electronic permittivity. The principal indices are listed lowest first, and the birefringence is their spread.", "Tensors have x along a and y in the plane of a and b, and a Born tensor is that of the atom at its site's listed position, with a row for each direction of the field. An element's sites are numbered in the structure's order.", "The listed frequencies are harmonic, at Γ and transverse, with each degenerate set given once. Stability away from Γ wasn't calculated.", "The remaining notes are on the crystal's structure and ground state.", "Nd is calculated as trivalent, with its 4f electrons held in the core, so their moment and levels are left out. Its PAW file is pslibrary's, regenerated with an added f projector that was set by agreement with VASP.", "The gap in r²SCAN is usually too narrow, but the 4f levels that are left out, above all Pr's and Tb's, can really lie inside a wide gap, and make the real one narrower still."], "caution": "The crystal's structure or ground state is in some doubt; see the notes after the results.", "values": {"static_permittivity": 10.8, "electronic_permittivity": 3.31, "ionic_permittivity": 7.49, "refractive_index": 1.82, "principal_refractive_indices": [1.795, 1.796, 1.864], "birefringence": 0.069, "reflectance_below_the_gap": 0.084, "electronic_polarisability_Å3_per_formula_unit": 7.65, "static_permittivity_tensor": [[12.5, 0, 0], [0, 9.66, 0], [0, 0, 10.2]], "electronic_permittivity_tensor": [[3.47, 0, -0.02], [0, 3.22, 0], [-0.02, 0, 3.23]], "born_charges_e": [{"site": "Nd", "mean": 4.1, "tensor": [[4.18, 0.16, -0.08], [0.07, 4.07, -0.09], [-0.09, -0.17, 4.05]]}, {"site": "P", "mean": 3.59, "tensor": [[4.13, 0.05, 0], [0, 3.36, 0.05], [0.06, 0.01, 3.29]]}, {"site": "O1", "mean": -1.94, "tensor": [[-1.8, -0.43, -0.12], [-0.47, -2.26, -0.15], [-0.11, -0.09, -1.77]]}, {"site": "O2", "mean": -1.93, "tensor": [[-2.25, -0.44, 0.15], [-0.44, -2.42, 0.23], [0.1, 0.3, -1.12]]}, {"site": "O3", "mean": -1.93, "tensor": [[-2.16, 0.24, 0.34], [0.24, -1.52, -0.54], [0.36, -0.44, -2.11]]}, {"site": "O4", "mean": -1.89, "tensor": [[-2.1, 0.07, -0.29], [0.09, -1.24, 0.52], [-0.32, 0.47, -2.34]]}], "infrared_active_frequencies_cm-1": [93, 118, 128, 162, 166, 184, 196, 206, 211, 221, 245, 253, 262, 294, 303, 388, 402, 489, 499, 528, 551, 559, 570, 612, 631, 954, 957, 991, 998, 1027, 1037, 1084, 1098], "permittivity_that_each_adds": [0.13, 0.63, 0.08, 1.0, 0.27, 1.03, 0.47, 1.39, 0.71, 0.14, 0.03, 0.32, 0.08, 0.02, 0.11, 0.0, 0.0, 0.01, 0.0, 0.11, 0.14, 0.0, 0.01, 0.17, 0.0, 0.05, 0.02, 0.17, 0.04, 0.19, 0.0, 0.16, 0.01], "other_optical_frequencies_cm-1": [88, 90, 106, 126, 133, 144, 153, 163, 179, 185, 194, 229, 230, 238, 264, 267, 286, 294, 394, 414, 471, 514, 531, 556, 567, 586, 621, 623, 964, 973, 996, 1026, 1032, 1064, 1074, 1082], "highest_polar_longitudinal_frequency_cm-1": 1176}, "measured": ["Measured: refractive index 1.86 (monazite, at 589 nm, greatest principal value, natural mineral).", "Measured: refractive index 1.793 (monazite, at 589 nm, least principal value, natural mineral).", "Measured: static permittivity 10.3 (ceramic, microwave frequency)."], "structure": {"cell": {"a": 6.413, "b": 6.984, "c": 8.152, "beta": 126.19}, "sites": [["Nd", "4e", 0.183, 0.1575, 0.2822], ["P", "4e", 0.3097, 0.6622, 0.1969], ["O", "4e", 0.1179, 0.6674, 0.6185], ["O", "4e", 0.1913, 0.5051, 0.2506], ["O", "4e", 0.3359, 0.6044, 0.0275], ["O", "4e", 0.4132, 0.2122, 0.1248]], "relaxed_in": "r²SCAN", "starting_structure": "a measured one from the Crystallography Open Database"}, "ground_state": {"method": "r²SCAN", "program": "our DFT code", "energy_above_hull_meV_per_atom": 0, "magnetic_order_without_4f_moments": "none"}, "notes_on_the_results": {"notes": ["Of the 7.49 that the ions add to the mean permittivity, 1.39 comes from the vibration at 206 cm⁻¹ (kinetic energy 53% O and 41% Nd), 1.03 from that at 184 cm⁻¹ (68% O and 23% Nd) and 1.00 from that at 162 cm⁻¹ (71% O and 20% Nd). The lowest vibration that adds 0.1 or more is at 93 cm⁻¹ (83% Nd and 13% O), and adds 0.13. The polar vibrations' mean frequency, weighted by what each adds and taken over inverse squares, is 186 cm⁻¹.", "The lowest optical vibration's kinetic energy is 73% Nd and 23% O, and the highest one's 58% O and 42% P.", "The structure's symmetry forbids piezoelectricity.", "The remaining notes are on the crystal's structure and ground state.", "Only estimates put some other structures of this formula higher, so one may still be lower. They rest partly on a stored DFT result in VASP's r²SCAN+D3, shifted by a fit to the scale of our DFT code's r²SCAN, and partly on a structure that a learned potential relaxed, and DFT didn't."]}, "run_times": {"this_property": ["Our DFT code, r²SCAN DFPT Γ-point phonons, permittivity and Born charges with their ground state (24 atoms, 36 k-points): 6.7 min on 16 vCPUs (AMD EPYC)."]}}